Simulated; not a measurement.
{"film": "amorphous InGaZnO₄", "defect": "an oxygen vacancy", "series": "Oxygen vacancies in amorphous InGaZnO₄, from site to site", "method": "Plane-wave PAW DFT in our DFT code, at the one k-point (¼, ¼, ¼) and at the film's own fixed lattice. r²SCAN found the structures, with the middle of a smooth cutoff at 330 eV in the searches and then at 540 eV. HSE06, DD-PBE0 and HISS are single points at those structures, at 510 eV. DD-PBE0 has 1/ε∞ = 0.276 of exact exchange, by the film's calculated ε∞, and HISS is a double range-separated hybrid. An even number of electrons was relaxed without spin, and then tested for a lower magnetic state in r²SCAN, but in the hybrids only at saddles with a narrow gap. \"HSE06, relaxed\" is no single point, but has each structure converged again in HSE06. At each charge DFT relaxed starting structures about the site, and for a full shell that stayed there a learned potential proposed more. The lowest form at the site was taken, which needn't be the lowest in the cell. Where hops were searched, it then settled, step by step, into any lower minimum that it reaches with its electrons kept, either over less than 0.2 eV or, if that minimum is no hop away, by a way no higher than its lowest hop. Values are for the settled form unless they say otherwise. A vacancy lies at that O site of the perfect film which is left over when all O are matched to those by the least movement, so it can move while trapped electrons stay on some of the same metals. An ionised one often settles at another site, and its main level then includes that move. Annealing, which wasn't done, would let an ionised one find lower sites and the glass close up further about it, and so raise its levels. A formation energy has the Fermi level at the conduction edge, counts O from ½O₂ and H from ½H₂ at rest, and has Kumagai and Oba's correction for a charge's images. A level (q/q′) is the Fermi level at which those charges tie. Levels are counted from the same method's conduction edge in the perfect cell, with its atoms at rest, so a negative one is in the gap and a positive one in the band. That edge is at Γ, from a 2×2×2 mesh. Electrons that spread over more than a quarter of the atoms are the band's, and give no value. Atoms' shares and charges, lengths and harmonic wavenumbers are r²SCAN's. A free energy adds the ideal gas and three modes for each atom that comes or goes, and no other change in the film's vibrations or edges. To see whether the glass itself had relaxed, each full shell's form was undone, with any missing O put back in the best of up to 25 holes. A form one hop away wasn't, and may include such a gain. It's the end of one of the lowest few hops, and others may end lower. In, Ga and Zn count as bonded to O within 2.65, 2.35 and 2.5 Å, and to H within 2.45, 2.2 and 2.25. A bond to O is broken or made if it passes that by 0.15 Å on both sides. Coordinates are in Å from the O, the vacant site, the H or the middle of two H.", "film's_making": "The film is modelled by 8 cubic, periodic and stoichiometric cells of 168 atoms, with no surface and no hydrogen of their own. A learned potential cooled each from a melt, at 10 K/ps from 1,900 to 700 K, at no pressure. r²SCAN relaxed the cells to zero pressure, though a cube keeps a shear stress of about 1 GPa, and aged them: it put a vacancy (neutral, and +2) or a proton at each O, or a hydride beside each metal atom, relaxed, undid that and relaxed again, and kept any form that was over 0.04 eV lower with no O–O or metal–metal bond. A wider search can still find lower ones. A sputtered or ALD film isn't made so, and its structure may differ.", "known_errors": "At 34 sites r²SCAN's search was repeated with twice the effort and another seed. Of their 60 forms, 49 kept their energy within 0.05 eV. Seven came out lower, by up to 0.4 eV (about 30% of r²SCAN's gap), and four higher, by up to 0.75. Forms in five compositions were relaxed again in cells eight times as large, in r²SCAN at the lower cutoff and with no new search. Some bare vacancies then gave their electrons to the band, and fell by 0.4 to 1.5 eV (30% of r²SCAN's gap or more), so the small cell can hold forms that a film wouldn't. They were all three neutral ones whose filled level lay within 0.3 eV of the conduction edge, three of 13 from there to 0.7, and seven of nine at +1 within 0.6, but none of 13 deeper forms. With electrons kept at the defect, 39 levels moved by 0.05 eV (root mean square; 4% of that gap), and 81 formation energies by 0.06, but 20 others, in which more than five atoms move over 0.5 Å, by 0.18 (15%). At the same structures, 16 r²SCAN levels differed in VASP by 0.04 eV, and 40 formation energies by 0.07 (root mean squares; 3 and 5% of the gap). From each method's conduction edge, 29 levels lay on average 0.57 eV higher in r²SCAN than in the RPA with G₀W₀'s edge, and 0.40 higher in HSE06 (19 and 14% of G₀W₀'s gap). DD-PBE0's and HISS's differed from the RPA's by 2 and 5% of it (root mean squares), though their gaps are 17% wider. Where the ionised vacancy barely stays at its site, how far it settles depends on the search. ", "lab_check": "We found no measured thermodynamic level or formation energy of this defect in an amorphous film, so those and their trends with composition are unchecked. In crystalline ZnO, each method makes the vacancy deep, with no stable +1 charge, as is observed. Its filled level's depth there was 32% (1.0 eV) less than its absorption peak's energy in HSE06, which misses our bar of 0.8 eV, and 9 to 11% less in DD-PBE0 and HISS. With no bar set, 53 neutral vacancies' filled levels in amorphous InGaZnO₄ were compared with the mean optical depths of states in two sorts of transistor, which were put down to vacancies only by comparison with DFT. On average HSE06's were 17 and 31% too shallow, DD-PBE0's 36 and 13% too deep, and HISS's within 15%. HSE06's gap of amorphous InGaZnO₄ is 21% under measured ones, and DD-PBE0's and HISS's are 8 to 9% over.", "cell": {"atoms": "In24 Ga24 Zn24 O96", "side_Å": 12.96, "film's_density_g/cm³": 5.84}, "site": "cell 4, site 92 (In3Zn), an O that was chosen at random, apart from its cell's others", "that_O_in_the_perfect_film": {"its_metals_(and_how_many_O_each_has)": "Zn at 1.91 Å (4 O), In at 2.09 Å (5 O), In at 2.18 Å (6 O), In at 2.27 Å (6 O)", "Bader_charge_e": -1.29, "electron's_potential_energy_over_the_mean_at_O_eV": -0.29, "atoms_within_3.5_Å_xyz": "O 0.00 0.00 0.00; Zn -1.50 0.61 1.02; In 2.04 0.36 -0.28; In -1.16 -0.52 -1.77; In 0.21 -1.96 1.13; O 1.89 -1.88 -0.22; O -2.65 0.64 -0.60; O -1.54 -2.40 -0.25; O -1.61 -1.20 2.11; O 2.13 2.39 -0.62; O 0.10 -1.98 -2.72; O 2.32 0.39 -2.42; O 1.34 -1.31 2.82; O -0.85 0.86 -3.25"}, "cell's_gap_eV": {"r²SCAN": 1.54, "HSE06": 2.65, "DD-PBE0": 3.6, "HISS": 3.55, "HSE06, relaxed": 2.73}, "calculated_static_permittivity_in_the_correction": 13.1, "charges": [{"charge": "+2", "starting_structures": "27, of which 1 went to another place or bonding", "has_settled_at_another_O_site": {"its_metals_(and_how_many_O_each_has)": "Ga at 1.89 Å (4 O), Zn at 2.12 Å (4 O), In at 2.16 Å (6 O), In at 2.25 Å (5 O)", "Bader_charge_e": -1.3, "electron's_potential_energy_over_the_mean_at_O_eV": -0.28}, "from_the_chosen_site_Å": 2.68, "film's_change": {"furthest_move": "O by 2.32 Å", "move_over_0.5_Å": "2 O and 1 Ga", "bonds_broken": "1 Ga–O and 1 Zn–O", "bonds_made": "2 In–O, 1 Ga–O and 2 Zn–O"}, "atoms_within_3.5_Å_xyz": "O 1.82 0.86 -0.83; In -1.81 -0.22 1.33; O -1.67 1.59 0.18; In 0.29 2.31 -0.09; Zn 2.43 -0.64 0.12; Ga -0.76 -1.57 -2.30; O -0.50 0.42 2.86; O -0.98 -2.63 -0.87; O 0.98 -1.10 -2.73; O 1.95 -2.37 0.66; O -1.75 -0.10 -2.63; Ga 1.30 0.78 -2.78; O 0.37 2.35 -2.25; O 1.58 2.48 1.64; O 2.76 -0.31 2.10", "formation_energy_eV": {"r²SCAN": 3.98, "HSE06": 4.21, "DD-PBE0": 5.08, "HISS": 5.34, "HSE06, relaxed": 4.27}, "of_which_the_images'_correction_in_r²SCAN_eV": 0.44, "a_lower_form_one_hop_away": {"hop": "the vacancy moves", "barrier_in_r²SCAN_eV": 0.37, "formation_energy_eV": {"r²SCAN": 3.18, "HSE06": 3.43, "DD-PBE0": 4.29, "HISS": 4.49, "HSE06, relaxed": 3.48}}, "formation_energy_at_the_chosen_site,_before_it_settles_eV": {"r²SCAN": 4.52, "HSE06": 4.77, "DD-PBE0": 5.63, "HISS": 5.89, "HSE06, relaxed": 4.8}}, {"charge": "+1", "starting_structures": "3", "trapped_electrons": {"of_the_highest_filled_level": "Zn with 3 O has 20% (and gains 0.28 e), In with 4 O has 17% (and gains 0.32 e), In with 5 O has 5% (and gains 0.12 e)", "closest_of_those_metals": "Zn–In at 3.07 Å, against 3.03 in the perfect film"}, "film's_change": {"furthest_move": "O by 0.39 Å", "bonds_broken": "1 Zn–O"}, "trapped_electrons'_Kohn–Sham_level_eV": {"r²SCAN": -0.98, "HSE06": -1.55, "DD-PBE0": -2.41, "HISS": -2.11, "HSE06, relaxed": -1.47}, "formation_energy_eV": {"r²SCAN": 4.53, "HSE06": 4.57, "DD-PBE0": 5.05, "HISS": 5.41, "HSE06, relaxed": 4.59}, "of_which_the_images'_correction_in_r²SCAN_eV": 0.13}, {"charge": "0", "starting_structures": "30", "trapped_electrons": {"of_the_highest_filled_level": "In with 4 O has 16% (and gains 0.68 e), Zn with 3 O has 16% (and gains 0.43 e)", "closest_of_those_metals": "In–Zn at 2.86 Å, against 3.77 in the perfect film"}, "film's_change": {"furthest_move": "In by 0.58 Å", "move_over_0.5_Å": "1 In"}, "atoms_within_3.5_Å_xyz": "Zn -1.15 0.55 0.90; In 1.52 0.57 -0.11; In -1.24 -0.55 -1.84; In 0.26 -2.16 1.17; O 1.76 -1.80 -0.25; O -2.56 0.62 -0.58; O -1.50 -1.20 2.00; O -1.48 -2.35 -0.34; O 2.26 0.41 -2.30; O 2.08 2.49 -0.59; O 0.05 -1.97 -2.76; O -2.03 1.59 2.26; O 1.36 -1.41 2.83; O -0.85 0.87 -3.23", "trapped_electrons'_Kohn–Sham_level_eV": {"r²SCAN": -1.23, "HSE06": -1.93, "DD-PBE0": -2.8, "HISS": -2.53, "HSE06, relaxed": -1.96}, "formation_energy_eV": {"r²SCAN": 3.69, "HSE06": 3.43, "DD-PBE0": 3.5, "HISS": 3.9, "HSE06, relaxed": 3.43}}], "level_(+2/0)_from_the_conduction_edge_eV": {"r²SCAN": -0.15, "HSE06": -0.39, "DD-PBE0": -0.79, "HISS": -0.72, "HSE06, relaxed": -0.42}, "that_level_with_the_lower_forms_one_hop_away_eV": {"r²SCAN": 0.25, "HSE06": 0.0, "DD-PBE0": -0.39, "HISS": -0.29, "HSE06, relaxed": -0.03}, "stable_charge_at_the_conduction_edge,_before_any_hop": {"r²SCAN": "0", "HSE06": "0", "DD-PBE0": "0", "HISS": "0", "HSE06, relaxed": "0"}, "those_methods_agree_on_it": true, "levels_with_every_charge_at_the_chosen_site_eV": {"(+2/0)": {"r²SCAN": -0.42, "HSE06": -0.67, "DD-PBE0": -1.06, "HISS": -0.99, "HSE06, relaxed": -0.69}, "(+2/+1)": {"r²SCAN": 0.01, "HSE06": -0.2, "DD-PBE0": -0.58, "HISS": -0.48, "HSE06, relaxed": -0.21}, "(+1/0)": {"r²SCAN": -0.84, "HSE06": -1.14, "DD-PBE0": -1.54, "HISS": -1.51, "HSE06, relaxed": -1.16}}, "correlation_energy_U_there,_the_second_electron's_level_less_the_first's_eV": {"r²SCAN": -0.85, "HSE06": -0.94, "DD-PBE0": -0.96, "HISS": -1.02, "HSE06, relaxed": -0.96}, "notes": ["In r²SCAN and HSE06, the other charge is the stable one after that hop."], "note_on_the_runs": "A run of rough relaxations has up to four, with the time of all and the steps of the longest.", "run_times": ["rough r²SCAN relaxations of a search, in our DFT code, 16 runs (167 to 168 atoms): 55 to 500 s each on 4 vCPUs (AMD EPYC).", "relaxations with a learned potential, and not DFT, 2 runs (167 atoms): 7 to 9 s each on one shared H100.", "rough r²SCAN relaxations of a search, in our DFT code, 6 runs (167 to 168 atoms): 33 to 327 s each on 8 vCPUs (AMD EPYC).", "r²SCAN relaxation and single point, in our DFT code, 4 runs (167 atoms): 183 to 315 s each on 8 vCPUs (AMD EPYC).", "single points in HSE06, DD-PBE0, HISS, with the search for lower states, in our DFT code (167 atoms): 40 s on one H100.", "HSE06 relaxation and single point, in our DFT code, 5 runs (167 to 168 atoms): 20 to 65 s each on one H200.", "single points in HSE06, DD-PBE0, HISS, with the search for lower states, in our DFT code, 4 runs (167 to 168 atoms): 45 to 151 s each on one H200.", "the molecule O₂ in each method, in our DFT code (2 atoms): 231 s on 8 vCPUs (AMD EPYC).", "r²SCAN force constants by finite differences, in our DFT code (168 atoms): 256 s on 8 vCPUs (AMD EPYC).", "r²SCAN relaxation and single point, in our DFT code (168 atoms): 13 s on one H200.", "single points in r²SCAN, HSE06, DD-PBE0, HISS, with the search for lower states, in our DFT code (168 atoms): 118 s on one H200.", "single points in HSE06, with the search for lower states, in our DFT code (168 atoms): 38 s on one H200."]}